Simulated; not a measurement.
{"formula": "AgTe2Se", "space_group": "I4/mmm", "property": "Bader charges", "method": {"name": "r²SCAN+rVV10, with Bader's analysis of the density", "program": "our DFT code", "known_error": "In our tests on over 100 crystals, our DFT code's and VASP's mean charges of an element differed by 0.01 e in the median, and by about 0.3 e at most, in perchlorates, where our DFT code's match a calculation with all the electrons."}, "notes": ["A Bader charge is not an oxidation state: in a salt it's usually smaller, and in an alloy it also counts how the atoms share the space.", "Our own script averages the atoms' charges, and gives any maximum of the density on a bond between two like atoms of a non-metal or metalloid to those atoms.", "Electrons between the atoms, as in an electride, count as an atom's unless the density has a maximum there.", "The values leave out spin–orbit coupling."], "structure": {"cell": {"a": 5.788, "c": 6.083}, "sites": [["Ag", "2a", 0, 0, 0], ["Te", "4c", 0, 0.5, 0], ["Se", "2b", 0, 0, 0.5]], "relaxed_in": "r²SCAN+rVV10", "starting_structure": "a calculated one from the Alexandria database"}, "values": {"mean_charges_e": {"Ag": 0.24, "Te": 0.1, "Se": -0.43}, "mean_basin_volumes_Å3": {"Ag": 20.4, "Te": 28.2, "Se": 25.2}}, "ground_state": {"method": "r²SCAN+rVV10", "program": "our DFT code", "energy_above_hull_meV_per_atom": 19, "magnetic_order": "none"}, "run_times": {"this_property": ["Our DFT code, r²SCAN+rVV10 single point with Bader charges (4 atoms, 13×13×13 k-mesh): 16 s on 4 vCPUs (AMD EPYC)."]}}